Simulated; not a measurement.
{"formula": "ZnCr2Se4", "space_group": "Fd-3m", "property": "relaxed structure and formation energy", "method": {"name": "r²SCAN", "program": "dft", "known_error": "On compounds other than oxides and halides in our tests, it missed measured formation enthalpies by 0.06 eV per atom and volumes by 1.6% on average. Its competing phases and elements may have used any of our builds. Put on one zero, their energies agreed within 0.13 meV per atom in nine of ten, but about one magnetic run in fifty ended in another state."}, "notes": ["A learned potential took the relaxation's first steps, and DFT finished it. No distortion of lower symmetry was looked for, except any that an order of spins or orbitals brings, so the crystal may be unstable against one.", "The hull is built from a list of measured and predicted phases of these elements, in the same method. Most of those were relaxed by a learned potential and then loosely by DFT, which in a few left the potential's cell as it was.", "In our tests the cohesive energies of 22 transition metals missed by 0.4 eV per atom on average, and a compound carries its elements' errors in proportion.", "The formation energy is relative to hcp Zn, antiferromagnetic bcc Cr and trigonal Se.", "Our list of phases has no other structure of this formula, so none was compared.", "r²SCAN can choose the wrong magnetic order, or give one to a crystal that really has none."], "caution": "Some of these results are doubtful; see the notes after them.", "structure": {"origin_choice": 2, "cell": {"a": 10.536}, "sites": [["Zn", "8a", 0.125, 0.125, 0.125], ["Cr", "16d", 0.5, 0.5, 0.5], ["Se", "32e", 0.2594, 0.2594, 0.2594]], "relaxed_in": "r²SCAN", "before_relaxation": {"source": "a calculated one from the Materials Project", "space_group": "Fd-3m", "origin_choice": 2, "cell": {"a": 10.542}, "sites": [["Zn", "8a", 0.125, 0.125, 0.125], ["Cr", "16d", 0.5, 0.5, 0.5], ["Se", "32e", 0.2596, 0.2596, 0.2596]]}}, "values": {"formation_energy_eV_per_atom": -0.869, "energy_above_hull_meV_per_atom": 0, "cohesive_energy_eV_per_atom": 3.52, "band_gap_eV": 0.68, "gap_is_direct": false, "least_direct_gap_eV": 0.77, "density_g_per_cm3": 5.51, "volume_Å3_per_atom": 20.88, "magnetic_order": "ferromagnetic", "kind_of_order_is_decided_in_this_method": true, "net_moment_μB_per_formula_unit": 6.0, "dimensions_of_bonding": 3, "is_polar": false, "nearest_neighbours_Å": {"Zn–Se": 2.45, "Cr–Se": 2.54}, "neighbours": {"Zn": "4 Se at 2.45 Å [ZnSe₄ tetrahedron]", "Cr": "6 Se at 2.54 Å [CrSe₆ octahedron, angles 85 to 95°]", "Se": "1 Zn at 2.45 Å and 3 Cr at 2.54 Å"}, "shortest_distances_of_other_pairs_Å": {"Cr–Cr": 3.72}, "lowest_mixture_of_other_formulas": [{"formula": "Cr2Se3", "space_group": "R-3", "share_of_atoms": 0.714, "formation_energy_eV_per_atom": -0.834, "structure_is_from": "the Materials Project"}, {"formula": "ZnSe", "space_group": "F-43m", "share_of_atoms": 0.286, "formation_energy_eV_per_atom": -0.851, "structure_is_from": "the Materials Project"}], "energy_above_that_mixture_meV_per_atom": -30}, "measured": ["The measured optical gap is 1.28 eV, at room temperature, by optical measurement, on a single crystal, taken here to be of the form with space group Fd-3m (quoted by Jendrzejewska et al., International Journal of Molecular Sciences, 2024).", "The measured magnetic order is antiferromagnetic, helical, k = (0, 0, 0.465), at 1.5 K, by neutron diffraction, on a powder (Zajdel et al., arXiv:1701.08227, 2017).", "The measured ordered moment of its Cr atoms is 3.04 μB, at 1.5 K, by neutron diffraction, on a powder (Zajdel et al., arXiv:1701.08227, 2017).", "The measured Néel temperature is 21 K, by neutron diffraction, on a powder (Yokaichiya et al., arXiv:0811.3084, 2008).", "The measured Weiss temperature is 90 K, from the magnetic susceptibility (Rudolf et al., arXiv:cond-mat/0701080, 2007).", "Another published value of the Weiss temperature is 115 K (quoted by Yokaichiya et al., arXiv:0811.3084, 2008).", "The measured bulk modulus is 74.2 GPa, at room temperature, by x-ray diffraction under pressure, on a powder (Efthimiopoulos et al., Physical Review B, 2016).", "The measured thermal conductivity of the lattice is 3.1 W/(m K), over 90% dense, at room temperature, by the comparison method, on a polycrystal (Snyder et al., 2000).", "The measured highest infrared-active phonon that isn't an LO mode is about 300 cm⁻¹, at 295 K, by infrared reflectivity, on a single crystal (Rudolf et al., arXiv:0807.2935, 2008).", "The measured electronic permittivity is 8, at room temperature, by infrared reflectivity, on a single crystal (Rudolf et al., arXiv:0807.2935, 2008).", "The measured hyperfine field of its Cr atoms is 18.3 T, at a low temperature, by zero-field nuclear magnetic resonance, on a polycrystal (Park et al., Scientific Reports, 2019).", "A real order can be non-collinear, or repeat over a longer distance than any of the few arrangements that are calculated.", "An ordered moment that is measured by neutrons includes the orbital part, and in an antiferromagnet is lowered by zero-point fluctuations of the spins, while a calculated one is the spin within a sphere.", "Measured: density 5.49 g/cm³ (spinel, pycnometric).", "Measured: density 5.55 g/cm³ (spinel, X-ray).", "Measured: optical gap 1.28 eV (spinel, optical measurement).", "Measured: optical gap 1.28 eV (spinel, absorption edge).", "Measured: saturation moment per atom 0.82 μB (spinel, in a saturating field, 5 K, magnetometry)."], "notes_on_the_results": {"notes": ["Through its 4 Se, Zn shares corners with 12 Cr. Through its 6 Se, Cr shares edges with 6 Cr, and corners with 6 Zn.", "The relaxed crystal is itself among the listed phases, one from the Materials Project, and the Materials Project or the COD lists a sample in its space group.", "The gap depends on the magnetic order: on the k-points of the final runs in r²SCAN, an order with opposed spins at +9.0 meV per Cr has a gap about 0.4 eV wider than the given order's.", "The band gap runs from the top of the valence bands at Γ in the majority spin to the bottom of the conduction bands at Γ in the other. The least direct gap within one spin lies at Γ.", "Without a U, the gap in r²SCAN of a compound with moments on an open d shell can be several times too narrow."]}, "run_times": {"relaxation_and_ground_state": ["r²SCAN single point, 8 runs: from 6 s (14 atoms, 4×4×4 k-mesh, light settings) to 33 s (28 atoms, 32 k-points, spin-polarised, light settings) on 4 vCPUs (AMD EPYC), summing to 2.5 min.", "r²SCAN single point, 2 runs (28 atoms, spin-polarised): 11 s (32 k-points, light settings) and 16 s (64 k-points) on 16 vCPUs (AMD EPYC).", "r²SCAN relaxation, 2 runs (spin-polarised): 8 s (14 atoms, 4×4×4 k-mesh, 5 steps) and 14 s (28 atoms, 25 k-points, 4 steps) on 16 vCPUs (AMD EPYC).", "r²SCAN single point with band energies (14 atoms, 128 k-points, bands at 32 k-points, spin-polarised): 12 s on 16 vCPUs (AMD EPYC).", "r²SCAN single point with band energies (14 atoms, 128 k-points, bands at 2 k-points, spin-polarised): 21 s on 4 vCPUs (AMD EPYC).", "Together these used 28 vCPU-minutes."]}}